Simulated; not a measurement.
{"formula": "Ba2MgIn2As4", "space_group": "C2/m", "property": "relaxed structure and formation energy", "method": {"name": "r²SCAN+rVV10", "program": "dft"}, "notes": ["A learned potential took the relaxation's first steps, and DFT finished it. No distortion of lower symmetry was looked for, except any that an order of spins or orbitals brings, so the crystal may be unstable against one.", "The hull is built from a list of measured and predicted phases of these elements, in the same method. Most of those were relaxed by a learned potential and then loosely by DFT, which in a few left the potential's cell as it was.", "A label such as As1 counts that element's sites, in the structure's order.", "The formation energy is relative to bcc Ba, hcp Mg, fcc In and grey As.", "Our list of phases has no other structure of this formula, so none was compared."], "caution": "Some of these results are doubtful; see the notes after them.", "values": {"formation_energy_eV_per_atom": -0.879, "energy_above_hull_meV_per_atom": 62, "cohesive_energy_eV_per_atom": 3.52, "band_gap_eV": 0.34, "gap_is_direct": false, "least_direct_gap_eV": 0.87, "density_g_per_cm3": 5.55, "volume_Å3_per_atom": 27.52, "magnetic_order": "none", "dimensions_of_bonding": 3, "is_polar": false, "nearest_neighbours_Å": {"In–As": 2.58, "Mg–As": 2.81, "Ba–As": 3.37}, "neighbours": {"Ba": "7 As at 3.37 to 3.45 Å", "Mg": "6 As (4 at 2.81 and 2 at 3.49 Å) and 4 In at 3.43 Å [MgAs₆ octahedron, uneven bonds, angles 84 to 96°]", "In": "4 As (1 at 2.58, 2 at 2.66 and 1 at 2.85 Å) [InAs₄ tetrahedron, uneven bonds, angles 102 to 120°]", "As1": "3 In (2 at 2.66 and 1 at 2.85 Å), 3 Ba (1 at 3.37 and 2 at 3.41 Å) and 1 Mg at 3.49 Å", "As2": "1 In at 2.58 Å, 2 Mg at 2.81 Å and 4 Ba (2 at 3.38 and 2 at 3.45 Å)"}, "shortest_distances_of_other_pairs_Å": {"In–In": 3.48, "Ba–Ba": 3.78, "Ba–In": 3.89, "Ba–Mg": 3.99}, "lowest_mixture_of_other_formulas": [{"formula": "Ba3In2As4", "space_group": "C2/c", "share_of_atoms": 0.5, "formation_energy_eV_per_atom": -1.081, "structure_is_by_analogy": true}, {"formula": "BaMg2As2", "space_group": "P-3m1", "share_of_atoms": 0.278, "formation_energy_eV_per_atom": -1.154, "structure_is_from": "the Materials Project"}, {"formula": "InAs", "space_group": "F-43m", "share_of_atoms": 0.222, "formation_energy_eV_per_atom": -0.36, "structure_is_from": "the Materials Project"}], "energy_above_that_mixture_meV_per_atom": 62}, "structure": {"cell": {"a": 16.433, "b": 4.176, "c": 7.582, "beta": 107.84}, "sites": [["Ba", "4i", 0.1195, 0, 0.5448], ["Mg", "2a", 0, 0, 0], ["In", "4i", 0.335, 0, 0.0027], ["As", "4i", 0.2204, 0, 0.2183], ["As", "4i", 0.4867, 0, 0.2379]], "relaxed_in": "r²SCAN+rVV10", "before_relaxation": {"source": "a calculated one from the Alexandria database", "space_group": "C2/m", "cell": {"a": 16.706, "b": 4.239, "c": 7.64, "beta": 107.65}, "sites": [["Ba", "4i", 0.1205, 0, 0.545], ["Mg", "2a", 0, 0, 0], ["In", "4i", 0.3351, 0, 0.0022], ["As", "4i", 0.2207, 0, 0.2193], ["As", "4i", 0.4866, 0, 0.2388]]}}, "notes_on_the_results": {"notes": ["With a gap as narrow as this crystal's, r²SCAN+rVV10 can put the wrong valley lowest, as it does in Ge.", "Through its 7 As, Ba shares faces with 3 Ba and 1 Mg, edges with 4 Ba, 1 Mg and 3 In, and corners with 6 Mg and 7 In. Through its 6 As, Mg shares faces with 2 Ba, edges with 2 Ba, 2 Mg and 4 In, and corners with 12 Ba and 2 In. Through its 4 As, In shares edges with 3 Ba, 2 Mg and 2 In, and corners with 7 Ba, 1 Mg and 2 In (In–As–In 104°).", "No moments survive from a start with parallel spins.", "The band gap is indirect, from a point near k = (0, 0.4, 0) to the zone-boundary point k = (1, 0, −0.5). The least direct gap lies at the zone-boundary point k = (1, 0, −0.5). Here k is in the reciprocal axes of the conventional cell.", "In r²SCAN+rVV10, a gap as narrow as this crystal's is often half the real one, or less."], "on_the_method": {"known_error": "On compounds with a large volume per atom in our tests, it missed measured formation enthalpies by 0.06 eV per atom and volumes by 1.7% on average. Its competing phases and elements may have used any of our builds. Put on one zero, their energies agreed within 0.13 meV per atom in nine of ten, but about one magnetic run in fifty ended in another state."}}, "run_times": {"relaxation_and_ground_state": ["The learned potential PET-MAD, first guess at the structure, which DFT may not use (9 atoms): 11 s on 4 vCPUs (AMD EPYC).", "r²SCAN+rVV10 single point, 2 runs (9 atoms): 13 s (36 k-points, spin-polarised) and 14 s (160 k-points) on 4 vCPUs (AMD EPYC).", "r²SCAN+rVV10 relaxation (9 atoms, 80 k-points, 7 steps): 13 s on 16 vCPUs (AMD EPYC).", "r²SCAN+rVV10 single point with band energies, 2 runs (9 atoms, 96 k-points): 7 s (bands at 41 k-points) and 15 s (bands at 178 k-points) on 16 vCPUs (AMD EPYC).", "Together these used 12 vCPU-minutes."]}}